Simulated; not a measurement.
{"formula": "ZrV2Fe9", "space_group": "R-3m", "property": "electric field gradients and quadrupole couplings", "method": {"name": "r²SCAN", "program": "dft", "known_error": "In our tests on 74 crystals, none a known magnet or with a U, 83 quadrupole couplings lay typically 10% from the measured ones, but small ones can be far off, and in four salts with nearly degenerate d orbitals Fe's Mössbauer splittings were mostly 1.6 to 3 times too large."}, "notes": ["The gradients are for atoms at rest. Vzz is the tensor's principal value of largest size. A coupling is the size of eQVzz/h, for the isotope's tabulated quadrupole moment Q (Stone, IAEA, INDC(NDS)-0833, 2021). A site's number counts its element's sites in the structure's order.", "At Zr, Fe1, Fe2 and Fe3, a coarser mesh of k-points may change the gradient by up to a quarter, or by 0.04 × 10²¹ V/m² where it is small.", "The gradients are those of the magnetic state, whose order, uneven filling of the orbitals or slight distortion can give a site a gradient or an asymmetry that the structure's symmetry forbids. Where it makes a site's atoms differ, the largest is given. An NQR line leaves out the hyperfine field of that order, which would split it.", "The remaining notes are on the crystal's structure and ground state.", "r²SCAN puts the magnetic metals Cr, Fe and Co too low in energy beside many of their compounds, so one that has been made can seem unstable, most of all where that element is among its competing phases.", "r²SCAN can give a metal moments that are too large, or that the real one lacks, and can choose the wrong order."], "structure": {"cell": {"a": 4.86, "c": 23.393}, "sites": [["Zr", "3a", 0, 0, 0], ["V", "6c", 0, 0, 0.1433], ["Fe", "3b", 0, 0, 0.5], ["Fe", "6c", 0, 0, 0.3328], ["Fe", "18h", 0.1659, 0.8341, 0.2473]], "relaxed_in": "r²SCAN", "starting_structure": "a calculated one from the Alexandria database"}, "values": {"sites": {"Zr": {"Vzz_1e21_V_per_m2": 7.99, "asymmetry": 0.0, "isotope": "91Zr", "quadrupole_coupling_size_MHz": 34.0, "highest_NQR_line_MHz": 10.2}, "V": {"Vzz_1e21_V_per_m2": 1.1, "asymmetry": 0.0, "Vzz_axis": "along c", "isotope": "51V", "quadrupole_coupling_size_MHz": 1.38, "highest_NQR_line_MHz": 0.296}, "Fe1": {"Vzz_1e21_V_per_m2": -8.53, "asymmetry": 0.0}, "Fe2": {"Vzz_1e21_V_per_m2": -5.78, "asymmetry": 0.0}, "Fe3": {"Vzz_1e21_V_per_m2": -6.99, "asymmetry": 0.4}}}, "ground_state": {"method": "r²SCAN", "program": "dft", "energy_above_hull_meV_per_atom": 105, "magnetic_order": "ferrimagnetic"}, "notes_on_the_results": {"notes": ["By Löwdin's projections, V's d orbitals hold 3.83 electrons, and dxy + dx²−y² − (dxz + dyz)/2 − dz² is +0.06, with z along the axis of Vzz. These counts move charge from anions to cations, so they compare only between sites with like neighbours, and to about 0.03 electron. A positive imbalance makes Vzz more positive, but uneven p orbitals, which aren't counted, often outweigh it."]}, "run_times": {"this_property": ["r²SCAN single point with electric field gradients, 2 runs (12 atoms, spin-polarised): 21 s (500 k-points) and 84 s (1,323 k-points) on 16 vCPUs (Intel Xeon).", "r²SCAN single point (12 atoms, 500 k-points, spin-polarised): 47 s on 16 vCPUs (Intel Xeon).", "Together these used 41 vCPU-minutes."]}}